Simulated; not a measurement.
{"formula": "Ag2MgF8", "space_group": "P2_1/c", "property": "surface energy and band edges", "of": {"face": "(0 0 1)", "termination": "F (out of AgF), with F at 0.34 Å, Ag (out of AgF) at 1.51 Å, F at 2.71 Å, F at 2.99 Å, Mg at 3.30 Å, F at 3.62 Å, F at 3.90 Å, AgF at 5.12 Å, F at 5.50 Å, F at 6.26 Å, AgF at 6.64 Å and F at 7.87 Å beneath it as cut"}, "method": {"name": "r²SCAN on a slab, with HSE06 for the band edges that are marked so", "program": "dft", "known_error": "In our tests on ten faces, ionisation energies were on average 0.4 eV off in HSE06 and 0.8 in r²SCAN, and up to 1.1 and 1.7 too low (MgO), and seven faces' affinities 0.3 and 0.4 eV off on average, and up to 0.9 and 1.2; the surface energy is untested."}, "notes": ["The band edges are the crystal's own, and leave out the face's states in the gap.", "The cut isn't flat, but goes round some atoms.", "The slab is bare and stoichiometric. A learned potential (PET-OMat) chose its cut and starting positions, from which r²SCAN relaxed it, with its middle held. A reconstruction may have been missed.", "The remaining notes are on the crystal's structure and ground state.", "In our tests on oxides and fluorides of Cu or Ag that is beyond divalent, the gap in r²SCAN was typically 45 to 65% narrower than HSE06's, which may itself be too wide."], "caution": "Some of these results are doubtful; see the notes after them.", "values": {"surface_energy_J_per_m2": 0.53, "ionisation_energy_eV": 9.8, "electron_affinity_eV": 8.21, "ionisation_energy_hse06_eV": 11.17, "electron_affinity_hse06_eV": 7.98, "gap_at_face_eV": 1.07, "filled_surface_states_above_valence_top_eV": 0.52, "tensile_surface_stress_averaged_over_directions_N_per_m": 1.2, "outer_atoms_move_out_from_slab_middle_A": {"F": -1.14}}, "structure": {"cell": {"a": 5.47, "b": 5.186, "c": 10.903, "beta": 108.99}, "sites": [["Ag", "4e", 0.3609, 0.2227, 0.3263], ["Mg", "2a", 0, 0, 0], ["F", "4e", 0.0601, 0.1381, 0.1795], ["F", "4e", 0.1585, 0.2013, 0.4425], ["F", "4e", 0.3334, 0.6908, 0.5306], ["F", "4e", 0.4389, 0.7305, 0.2871]], "relaxed_in": "r²SCAN", "starting_structure": "a guess, made by putting other elements into another crystal's structure, and relaxing or resizing it with learned potentials", "slab": {"atoms": 66, "thickness_A": 30.9, "surface_cell": {"a": 5.19, "b": 5.47, "gamma": 90.0}}}, "ground_state": {"method": "r²SCAN", "program": "dft", "energy_above_hull_meV_per_atom": 0, "magnetic_order": "none"}, "notes_on_the_results": {"notes": ["Relaxing moves F atoms by up to 2.2 Å, so the values are of a face that has rearranged, and may no longer end as it was cut.", "The surface stress isn't converged with thickness: a thinner slab gives 1.4 N/m.", "The cut breaks 7.1 Mg–F (2.01 Å) bonds per nm², besides 14.1 Ag–F (2.65 to 2.72 Å) contacts, for the two new faces together."]}, "run_times": {"this_property": ["The learned potential PET-OMat, first guess at the structure, which DFT may not use (22 atoms): 16 s on 4 vCPUs (AMD EPYC).", "The learned potential PET-OMat, screening and relaxations of candidate slabs, 3 runs (at most 128 atoms): from 2.0 min (1 face) to 6.5 min (14 faces) on 16 vCPUs, summing to 11 min.", "r²SCAN relaxation in a fixed cell, 6 runs (cell with vacuum): from 21 s (44 atoms, 6 k-points, 6 steps) to 2.6 min (110 atoms, 10 k-points, 8 steps) on 16 vCPUs, summing to 5.8 min.", "r²SCAN single point, 8 runs: from 10 s (22 atoms, 144 k-points) to 91 s (110 atoms, 18 k-points, cell with vacuum) on 16 vCPUs (AMD EPYC), summing to 4.2 min.", "r²SCAN single point, 4 runs: from 12 s (22 atoms, 40 k-points) to 41 s (44 atoms, 6 k-points, cell with vacuum) on 4 vCPUs (AMD EPYC), summing to 99 s.", "r²SCAN single point with band energies, 3 runs (cell with vacuum): from 65 s (66 atoms, 8 k-points, bands at 22 k-points) to 2.3 min (110 atoms, 18 k-points, bands at 22 k-points) on 16 vCPUs, summing to 4.6 min.", "r²SCAN single point with band energies, 2 runs (22 atoms, bands at 1 k-point): 10 s (24 k-points) and 12 s (36 k-points) on 4 vCPUs (AMD EPYC).", "HSE06 single point with band energies (22 atoms, 36 k-points, bands at 5 k-points): 31 s on 16 vCPUs (AMD EPYC).", "HSE06 single point, 3 runs (cell with vacuum): from 48 s (44 atoms, 9 k-points) to 99 s (66 atoms, 6 k-points) on 16 vCPUs (AMD EPYC), summing to 3.5 min.", "Together these used 8.0 vCPU-hours.", "These runs were for 3 cuts of its faces together."]}}